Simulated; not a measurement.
{"formula": "BaNi3Ag2", "space_group": "P6/mmm", "property": "relaxed structure and formation energy", "method": {"name": "r²SCAN", "program": "dft", "known_error": "On magnetic metals in our tests, it missed measured formation enthalpies by 0.08 eV per atom and volumes by 2% on average. Its competing phases and elements may have used any of our builds. Put on one zero, their energies agreed within 0.13 meV per atom in nine of ten, but about one magnetic run in fifty ended in another state."}, "notes": ["A learned potential took the relaxation's first steps, and DFT finished it. No distortion of lower symmetry was looked for, except any that an order of spins or orbitals brings, so the crystal may be unstable against one.", "The hull is built from a list of measured and predicted phases of these elements, in the same method. Most of those were relaxed by a learned potential and then loosely by DFT, which in a few left the potential's cell as it was.", "In our tests the cohesive energies of 22 transition metals missed by 0.4 eV per atom on average, and a compound carries its elements' errors in proportion.", "The states at the Fermi level are averaged over about 0.1 eV.", "The formation energy is relative to bcc Ba, ferromagnetic fcc Ni and fcc Ag.", "Our list of phases has no other structure of this formula, so none was compared."], "caution": "Some of these results are doubtful; see the notes after them.", "values": {"formation_energy_eV_per_atom": 0.157, "energy_above_hull_meV_per_atom": 302, "cohesive_energy_eV_per_atom": 3.47, "band_gap_eV": 0.0, "states_at_fermi_level_per_eV_per_atom": 0.86, "unenhanced_sommerfeld_coefficient_mJ_per_K2_per_mol_of_atoms": 2.02, "density_g_per_cm3": 8.22, "volume_Å3_per_atom": 17.82, "magnetic_order": "ferromagnetic", "kind_of_order_is_decided_in_this_method": false, "net_moment_μB_per_formula_unit": 0.95, "dimensions_of_bonding": 3, "is_polar": false, "nearest_neighbours_Å": {"Ni–Ag": 2.62, "Ba–Ag": 3.12}, "neighbours": {"Ba": "6 Ag at 3.12 Å and 12 Ni at 3.43 Å", "Ni": "4 Ag at 2.62 Å, 4 Ni at 2.71 Å and 4 Ba at 3.43 Å [icosahedron]", "Ag": "6 Ni at 2.62 Å, 3 Ba at 3.12 Å and 3 Ag at 3.12 Å"}, "lowest_mixture_of_other_formulas": [{"formula": "BaAg2", "space_group": "P6/mmm", "share_of_atoms": 0.5, "formation_energy_eV_per_atom": -0.291, "structure_is_from": "the Materials Project"}, {"formula": "Ni", "share_of_atoms": 0.5}], "energy_above_that_mixture_meV_per_atom": 302}, "structure": {"cell": {"a": 5.411, "c": 4.217}, "sites": [["Ba", "1a", 0, 0, 0], ["Ni", "3g", 0.5, 0, 0.5], ["Ag", "2c", "1/3", "2/3", 0]], "relaxed_in": "r²SCAN", "before_relaxation": {"source": "a guess, made by putting other elements into a known structure and scaling its cell", "space_group": "P6/mmm", "cell": {"a": 5.404, "c": 4.24}, "sites": [["Ba", "1a", 0, 0, 0], ["Ni", "3g", 0.5, 0, 0.5], ["Ag", "2c", "1/3", "2/3", 0]]}}, "notes_on_the_results": {"notes": ["The BaAg₂ in the mixture lies 7 meV per atom below a measured form, which is in space group Imma (COD 2009180).", "The magnetic order is undecided, since the lowest states are too close to rank with confidence. DFT often gives a metal weak moments that the real one lacks, so this one's may not be real."]}, "run_times": {"relaxation_and_ground_state": ["The learned potential PET-OMat, first guess at the structure, which DFT may not use (6 atoms): 11 s on 4 vCPUs (AMD EPYC).", "r²SCAN single point, 9 runs: from 9 s (6 atoms, 441 k-points, light settings) to 35 s (12 atoms, 245 k-points, spin-polarised, light settings) on 4 vCPUs (AMD EPYC), summing to 2.7 min.", "r²SCAN single point, 2 runs (12 atoms, spin-polarised): 18 s (245 k-points, light settings) and 20 s (486 k-points) on 16 vCPUs (AMD EPYC).", "r²SCAN relaxation, 2 runs (spin-polarised): 11 s (6 atoms, 441 k-points, 5 steps) and 29 s (12 atoms, 486 k-points, 4 steps) on 16 vCPUs (AMD EPYC).", "r²SCAN single point, 2 runs (12 atoms, spin-polarised, light settings): 88 s (240 k-points) and 97 s (216 k-points) on 16 vCPUs (AMD EPYC).", "r²SCAN single point with band energies (6 atoms, 972 k-points, bands at 171 k-points, spin-polarised): 16 s on 16 vCPUs (AMD EPYC).", "Together these used 86 vCPU-minutes."]}}